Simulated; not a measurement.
{"series": "Selective deposition: a molecule's loss from a layer of PhSH [benzenethiol] on each surface, by H₂ [hydrogen]", "what_changes": "the surface", "about": "These values are gathered from the members' own records, and the series may have further members that aren't given here. A pair of members is compared in the methods that have both. The methods disagree on it if two put it in opposite orders, each by more than any stated margin, and it's otherwise too close to tell if one is within that margin. Signs are counted likewise. A percentage is null where the mean size is within the margin. Agreement between methods doesn't show that they're right.", "quantities": [{"quantity": "the energy of the fastest reaction's top, from the reactants, in eV", "methods_and_checks": ["Each member is the first loss from one small, full layer, of a molecule from its better-held half (or of the nearest pairs, for a disulfide). A molecule's going back as it came is left out of the losses by heat. Which sorts were searched depends on what lies near those molecules, such as a proton of the face's, so a difference between members may be their packings' doing. A lower path, or another reaction altogether, may exist. Plane-wave PAW DFT on slabs in the DFT code. Learned potentials proposed the structures, r²SCAN+rVV10 converged them, and any other method is a single point on those. Energies have no zero-point terms. The fastest of the searched reactions is taken for each member, by transition-state theory at 250 °C and 10 Pa, so its sort can change along the series. No rate can exceed the gas's collisions with a site. A star marks what is bound to the surface, and an amorphous face is one small patch, whose sites may not be typical. A product can fall back until its by-product leaves, or until a further step uses it up, which is assumed to take a second. An H atom that splits off an arriving molecule on a metal is assumed not to return. This method's transition states missed our check against measurements: r²SCAN+rVV10 put 18 of 19, mostly of small molecules on silicon and metals, lower against the gas than experiments do, and was off by 0.38 eV on average (76% of their mean size, or 3.7 decades in a rate at 250 °C), and rev-vdW-DF2 by 0.30 eV (59%). A second check judged r²SCAN+rVV10's mean errors by pass marks that we fixed beforehand. Its measurements are mostly of small molecules, and its desorptions mostly of weakly bound ones, near 200 K. The 55 free-energy barriers to desorption from metals were 22% off, mostly too high, which passes, but is no better than guessing one value for all (rev-vdW-DF2 was 30% off, mostly too low, and misses). Without Au and Ag r²SCAN+rVV10's error is 32%, which would miss. The 31 on bare oxides and graphite were 18% off, which passes (rev-vdW-DF2 was 29% off, and misses). The 20 prefactors of desorption were 1.5 decades off, mostly too high, which only just passes, but is no better than guessing one value for all. The 16 free-energy barriers to a first reaction on metals were 26% off, mostly too low, which misses (rev-vdW-DF2 was 26% off, mostly too low, and misses). The 14 free-energy barriers to a layer's decomposition on metals were 51% off, mostly too high, which misses, and is no better than guessing one value for all (rev-vdW-DF2 was 50% off, and misses). The worst was four times too high, in a perfect layer that left its fragments no free site, and 3 more layers gave no value. The 10 chances that a precursor reacts at a collision were 4.2 decades off, too high in 8, which misses, and is no better than guessing one value for all (rev-vdW-DF2 was 4.0 decades off, too high in 8, and misses). About half of those references are our estimates from the dose that saturates a face, whereas the calculation is for its best site. The 12 chances that H₂ or CH₄ reacts at a collision with a metal were 1.6 decades off, too high in 12, which passes (rev-vdW-DF2 was 1.0 decades off, too high in 10, and passes). The 43 full layers' densities were 27% off, which misses. On metals the outcome was right for 42 of 43 molecules that react on heating, and 18 of 27 that leave whole, which misses. Another 5 of its slowest cases hadn't ended. No rate was checked for a precursor of Mo, Ru or Hf, on a native oxide, or for any precursor on a layer. These are calculated steps on ideal slabs, and no forecast of whether or where a film grows, even where the methods agree. A rule that we built on such steps called 22 of 50 published cases of selective deposition rightly (44%), where always saying “no selectivity” gets 25."], "members": [{"member": "amorphous Al₂O₃ with 7.2 OH per nm²", "note": "C₆H₅S* + H₂ → PhSH + H*. A stretch of its way has no located saddle, and a higher one may lie there. In r²SCAN+rVV10 its products lie 0.53 eV above that top, which can matter more to its rate. One of the face's protons moved to, or well towards, another atom under the bound molecule. The binding includes that, and no barrier to it was searched for. The layer is crowded, in that its weakest molecule gains 0.5 eV less than a lone one in r²SCAN+rVV10. Any one molecule's loss can relieve that, so a fast loss may only thin the layer.", "r²SCAN+rVV10": 1.22, "rev-vdW-DF2": 1.28, "optB88-vdW": 1.33, "HSE06-D3(BJ)": 1.21, "ωB97M-V": 1.39}, {"member": "amorphous Si₃N₄ with 4.3 NH₂ and 4.3 NH per nm²", "note": "C₆H₅S* + H₂ → PhSH + H*. The layer is crowded, in that its weakest molecule gains 0.4 eV less than a lone one in r²SCAN+rVV10. Any one molecule's loss can relieve that, so a fast loss may only thin the layer.", "r²SCAN+rVV10": 2.15, "rev-vdW-DF2": 2.07, "optB88-vdW": 2.12, "HSE06-D3(BJ)": 2.2, "ωB97M-V": 2.42}, {"member": "bare Cu(111)", "note": "C₆H₅S* + H₂ → PhSH + H*. In r²SCAN+rVV10 its products lie 0.35 eV above that top, which can matter more to its rate. Its cell is the wider one. The layer is crowded, in that its weakest molecule gains 0.5 eV less than a lone one in r²SCAN+rVV10. Any one molecule's loss can relieve that, so a fast loss may only thin the layer.", "r²SCAN+rVV10": 0.96, "rev-vdW-DF2": 0.99, "optB88-vdW": 1.05}, {"member": "bare Ru(0001)", "note": "C₆H₅S* + H₂ → PhSH + H*. In r²SCAN+rVV10 its products lie 2.98 eV above that top, which can matter more to its rate. Its cell is the wider one. The layer is crowded, in that its weakest molecule gains 0.4 eV less than a lone one in r²SCAN+rVV10. Any one molecule's loss can relieve that, so a fast loss may only thin the layer.", "r²SCAN+rVV10": 0.57, "rev-vdW-DF2": 0.62, "optB88-vdW": 0.62}, {"member": "bare TiN(100)", "note": "C₆H₅S* + H₂ → PhSH + H*. In r²SCAN+rVV10 its products lie 1.45 eV above that top, which can matter more to its rate. Its cell is the wider one. The layer is crowded, in that its weakest molecule gains 0.7 eV less than a lone one in r²SCAN+rVV10. Any one molecule's loss can relieve that, so a fast loss may only thin the layer.", "r²SCAN+rVV10": 0.82, "rev-vdW-DF2": 0.79, "optB88-vdW": 0.85}, {"member": "bare W(110)", "note": "C₆H₅S* + H₂ → PhSH + H*. In r²SCAN+rVV10 its products lie 3.00 eV above that top, which can matter more to its rate. Its cell is the wider one. The layer is crowded, in that its weakest molecule gains 0.3 eV less than a lone one in r²SCAN+rVV10. Any one molecule's loss can relieve that, so a fast loss may only thin the layer.", "r²SCAN+rVV10": 0.94, "rev-vdW-DF2": 0.96, "optB88-vdW": 0.93}], "agreement": {"margin": 0.03, "all methods": {"on_each_member's_sign": {"agree": 6, "disagree": 0}, "on_each_pair's_order": {"agree": 14, "disagree": 0, "too_close_to_tell": 1}}, "rev-vdW-DF2 against r²SCAN+rVV10": {"on_each_member's_sign": {"agree": 6, "disagree": 0}, "on_each_pair's_order": {"agree": 14, "disagree": 0, "too_close_to_tell": 1}, "mean_difference": 0.00833, "mean_absolute_difference_as_percent_of_the_mean_size": 4.1, "mean_absolute_difference_in_changes_between_members_as_percent_of_their_mean_size": 10.4}, "optB88-vdW against r²SCAN+rVV10": {"on_each_member's_sign": {"agree": 6, "disagree": 0}, "on_each_pair's_order": {"agree": 14, "disagree": 0, "too_close_to_tell": 1}, "mean_difference": 0.04, "mean_absolute_difference_as_percent_of_the_mean_size": 4.8, "mean_absolute_difference_in_changes_between_members_as_percent_of_their_mean_size": 11.2}, "HSE06-D3(BJ) against r²SCAN+rVV10": {"on_each_member's_sign": {"agree": 2, "disagree": 0}, "on_each_pair's_order": {"agree": 1, "disagree": 0}, "mean_difference": 0.02, "mean_absolute_difference_as_percent_of_the_mean_size": 1.8, "mean_absolute_difference_in_changes_between_members_as_percent_of_their_mean_size": 6.5}, "ωB97M-V against r²SCAN+rVV10": {"on_each_member's_sign": {"agree": 2, "disagree": 0}, "on_each_pair's_order": {"agree": 1, "disagree": 0}, "mean_difference": 0.22, "mean_absolute_difference_as_percent_of_the_mean_size": 13.1, "mean_absolute_difference_in_changes_between_members_as_percent_of_their_mean_size": 10.8}}}, {"quantity": "the fastest reaction's barrier from the bound molecule, in eV", "methods_and_checks": ["Each member is the first loss from one small, full layer, of a molecule from its better-held half (or of the nearest pairs, for a disulfide). A molecule's going back as it came is left out of the losses by heat. Which sorts were searched depends on what lies near those molecules, such as a proton of the face's, so a difference between members may be their packings' doing. A lower path, or another reaction altogether, may exist. Plane-wave PAW DFT on slabs in the DFT code. Learned potentials proposed the structures, r²SCAN+rVV10 converged them, and any other method is a single point on those. Energies have no zero-point terms. The fastest of the searched reactions is taken for each member, by transition-state theory at 250 °C and 10 Pa, so its sort can change along the series. No rate can exceed the gas's collisions with a site. A star marks what is bound to the surface, and an amorphous face is one small patch, whose sites may not be typical. A product can fall back until its by-product leaves, or until a further step uses it up, which is assumed to take a second. An H atom that splits off an arriving molecule on a metal is assumed not to return. This method's transition states missed our check against measurements: r²SCAN+rVV10 put 18 of 19, mostly of small molecules on silicon and metals, lower against the gas than experiments do, and was off by 0.38 eV on average (76% of their mean size, or 3.7 decades in a rate at 250 °C), and rev-vdW-DF2 by 0.30 eV (59%). A second check judged r²SCAN+rVV10's mean errors by pass marks that we fixed beforehand. Its measurements are mostly of small molecules, and its desorptions mostly of weakly bound ones, near 200 K. The 55 free-energy barriers to desorption from metals were 22% off, mostly too high, which passes, but is no better than guessing one value for all (rev-vdW-DF2 was 30% off, mostly too low, and misses). Without Au and Ag r²SCAN+rVV10's error is 32%, which would miss. The 31 on bare oxides and graphite were 18% off, which passes (rev-vdW-DF2 was 29% off, and misses). The 20 prefactors of desorption were 1.5 decades off, mostly too high, which only just passes, but is no better than guessing one value for all. The 16 free-energy barriers to a first reaction on metals were 26% off, mostly too low, which misses (rev-vdW-DF2 was 26% off, mostly too low, and misses). The 14 free-energy barriers to a layer's decomposition on metals were 51% off, mostly too high, which misses, and is no better than guessing one value for all (rev-vdW-DF2 was 50% off, and misses). The worst was four times too high, in a perfect layer that left its fragments no free site, and 3 more layers gave no value. The 10 chances that a precursor reacts at a collision were 4.2 decades off, too high in 8, which misses, and is no better than guessing one value for all (rev-vdW-DF2 was 4.0 decades off, too high in 8, and misses). About half of those references are our estimates from the dose that saturates a face, whereas the calculation is for its best site. The 12 chances that H₂ or CH₄ reacts at a collision with a metal were 1.6 decades off, too high in 12, which passes (rev-vdW-DF2 was 1.0 decades off, too high in 10, and passes). The 43 full layers' densities were 27% off, which misses. On metals the outcome was right for 42 of 43 molecules that react on heating, and 18 of 27 that leave whole, which misses. Another 5 of its slowest cases hadn't ended. No rate was checked for a precursor of Mo, Ru or Hf, on a native oxide, or for any precursor on a layer. These are calculated steps on ideal slabs, and no forecast of whether or where a film grows, even where the methods agree. A rule that we built on such steps called 22 of 50 published cases of selective deposition rightly (44%), where always saying “no selectivity” gets 25."], "members": [{"member": "amorphous Al₂O₃ with 7.2 OH per nm²", "note": "C₆H₅S* + H₂ → PhSH + H*. A stretch of its way has no located saddle, and a higher one may lie there. In r²SCAN+rVV10 its products lie 0.53 eV above that top, which can matter more to its rate. One of the face's protons moved to, or well towards, another atom under the bound molecule. The binding includes that, and no barrier to it was searched for. The layer is crowded, in that its weakest molecule gains 0.5 eV less than a lone one in r²SCAN+rVV10. Any one molecule's loss can relieve that, so a fast loss may only thin the layer.", "r²SCAN+rVV10": 1.27, "rev-vdW-DF2": 1.36, "optB88-vdW": 1.43, "HSE06-D3(BJ)": 1.24, "ωB97M-V": 1.48}, {"member": "amorphous Si₃N₄ with 4.3 NH₂ and 4.3 NH per nm²", "note": "C₆H₅S* + H₂ → PhSH + H*. The layer is crowded, in that its weakest molecule gains 0.4 eV less than a lone one in r²SCAN+rVV10. Any one molecule's loss can relieve that, so a fast loss may only thin the layer.", "r²SCAN+rVV10": 2.21, "rev-vdW-DF2": 2.14, "optB88-vdW": 2.21, "HSE06-D3(BJ)": 2.28, "ωB97M-V": 2.5}, {"member": "bare Ru(0001)", "note": "C₆H₅S* + H₂ → PhSH + H*. In r²SCAN+rVV10 its products lie 2.98 eV above that top, which can matter more to its rate. Its cell is the wider one. The layer is crowded, in that its weakest molecule gains 0.4 eV less than a lone one in r²SCAN+rVV10. Any one molecule's loss can relieve that, so a fast loss may only thin the layer.", "r²SCAN+rVV10": 0.64, "rev-vdW-DF2": 0.69, "optB88-vdW": 0.71}, {"member": "bare TiN(100)", "note": "C₆H₅S* + H₂ → PhSH + H*. In r²SCAN+rVV10 its products lie 1.45 eV above that top, which can matter more to its rate. Its cell is the wider one. The layer is crowded, in that its weakest molecule gains 0.7 eV less than a lone one in r²SCAN+rVV10. Any one molecule's loss can relieve that, so a fast loss may only thin the layer.", "r²SCAN+rVV10": 1.01, "rev-vdW-DF2": 0.93, "optB88-vdW": 1.01}, {"member": "bare W(110)", "note": "C₆H₅S* + H₂ → PhSH + H*. In r²SCAN+rVV10 its products lie 3.00 eV above that top, which can matter more to its rate. Its cell is the wider one. The layer is crowded, in that its weakest molecule gains 0.3 eV less than a lone one in r²SCAN+rVV10. Any one molecule's loss can relieve that, so a fast loss may only thin the layer.", "r²SCAN+rVV10": 1.0, "rev-vdW-DF2": 1.02, "optB88-vdW": 1.02}], "agreement": {"margin": 0.03, "all methods": {"on_each_member's_sign": {"agree": 5, "disagree": 0}, "on_each_pair's_order": {"agree": 9, "disagree": 0, "too_close_to_tell": 1}}, "rev-vdW-DF2 against r²SCAN+rVV10": {"on_each_member's_sign": {"agree": 5, "disagree": 0}, "on_each_pair's_order": {"agree": 9, "disagree": 0, "too_close_to_tell": 1}, "mean_difference": 0.002, "mean_absolute_difference_as_percent_of_the_mean_size": 5.1, "mean_absolute_difference_in_changes_between_members_as_percent_of_their_mean_size": 13.5}, "optB88-vdW against r²SCAN+rVV10": {"on_each_member's_sign": {"agree": 5, "disagree": 0}, "on_each_pair's_order": {"agree": 9, "disagree": 0, "too_close_to_tell": 1}, "mean_difference": 0.05, "mean_absolute_difference_as_percent_of_the_mean_size": 4.1, "mean_absolute_difference_in_changes_between_members_as_percent_of_their_mean_size": 11.4}, "HSE06-D3(BJ) against r²SCAN+rVV10": {"on_each_member's_sign": {"agree": 2, "disagree": 0}, "on_each_pair's_order": {"agree": 1, "disagree": 0}, "mean_difference": 0.02, "mean_absolute_difference_as_percent_of_the_mean_size": 2.9, "mean_absolute_difference_in_changes_between_members_as_percent_of_their_mean_size": 10.6}, "ωB97M-V against r²SCAN+rVV10": {"on_each_member's_sign": {"agree": 2, "disagree": 0}, "on_each_pair's_order": {"agree": 1, "disagree": 0}, "mean_difference": 0.25, "mean_absolute_difference_as_percent_of_the_mean_size": 14.4, "mean_absolute_difference_in_changes_between_members_as_percent_of_their_mean_size": 8.5}}}, {"quantity": "the fastest reaction's effective free-energy barrier G at 250 °C and 10 Pa, in eV, such that its rate for a site is (kT/h) exp(−G/kT)", "methods_and_checks": ["Each member is the first loss from one small, full layer, of a molecule from its better-held half (or of the nearest pairs, for a disulfide). A molecule's going back as it came is left out of the losses by heat. Which sorts were searched depends on what lies near those molecules, such as a proton of the face's, so a difference between members may be their packings' doing. A lower path, or another reaction altogether, may exist. Plane-wave PAW DFT on slabs in the DFT code. Learned potentials proposed the structures, r²SCAN+rVV10 converged them, and any other method is a single point on those. Energies have no zero-point terms. The fastest of the searched reactions is taken for each member, by transition-state theory at 250 °C and 10 Pa, so its sort can change along the series. No rate can exceed the gas's collisions with a site. A star marks what is bound to the surface, and an amorphous face is one small patch, whose sites may not be typical. A product can fall back until its by-product leaves, or until a further step uses it up, which is assumed to take a second. An H atom that splits off an arriving molecule on a metal is assumed not to return. This method's transition states missed our check against measurements: r²SCAN+rVV10 put 18 of 19, mostly of small molecules on silicon and metals, lower against the gas than experiments do, and was off by 0.38 eV on average (76% of their mean size, or 3.7 decades in a rate at 250 °C), and rev-vdW-DF2 by 0.30 eV (59%). A second check judged r²SCAN+rVV10's mean errors by pass marks that we fixed beforehand. Its measurements are mostly of small molecules, and its desorptions mostly of weakly bound ones, near 200 K. The 55 free-energy barriers to desorption from metals were 22% off, mostly too high, which passes, but is no better than guessing one value for all (rev-vdW-DF2 was 30% off, mostly too low, and misses). Without Au and Ag r²SCAN+rVV10's error is 32%, which would miss. The 31 on bare oxides and graphite were 18% off, which passes (rev-vdW-DF2 was 29% off, and misses). The 20 prefactors of desorption were 1.5 decades off, mostly too high, which only just passes, but is no better than guessing one value for all. The 16 free-energy barriers to a first reaction on metals were 26% off, mostly too low, which misses (rev-vdW-DF2 was 26% off, mostly too low, and misses). The 14 free-energy barriers to a layer's decomposition on metals were 51% off, mostly too high, which misses, and is no better than guessing one value for all (rev-vdW-DF2 was 50% off, and misses). The worst was four times too high, in a perfect layer that left its fragments no free site, and 3 more layers gave no value. The 10 chances that a precursor reacts at a collision were 4.2 decades off, too high in 8, which misses, and is no better than guessing one value for all (rev-vdW-DF2 was 4.0 decades off, too high in 8, and misses). About half of those references are our estimates from the dose that saturates a face, whereas the calculation is for its best site. The 12 chances that H₂ or CH₄ reacts at a collision with a metal were 1.6 decades off, too high in 12, which passes (rev-vdW-DF2 was 1.0 decades off, too high in 10, and passes). The 43 full layers' densities were 27% off, which misses. On metals the outcome was right for 42 of 43 molecules that react on heating, and 18 of 27 that leave whole, which misses. Another 5 of its slowest cases hadn't ended. No rate was checked for a precursor of Mo, Ru or Hf, on a native oxide, or for any precursor on a layer. These are calculated steps on ideal slabs, and no forecast of whether or where a film grows, even where the methods agree. A rule that we built on such steps called 22 of 50 published cases of selective deposition rightly (44%), where always saying “no selectivity” gets 25."], "members": [{"member": "amorphous Al₂O₃ with 7.2 OH per nm²", "note": "C₆H₅S* + H₂ → PhSH + H*. A stretch of its way has no located saddle, and a higher one may lie there. In r²SCAN+rVV10 its products lie 0.53 eV above that top, which can matter more to its rate. In r²SCAN+rVV10 that rate is 10^-9.9 s⁻¹. One of the face's protons moved to, or well towards, another atom under the bound molecule. The binding includes that, and no barrier to it was searched for. The layer is crowded, in that its weakest molecule gains 0.5 eV less than a lone one in r²SCAN+rVV10. Any one molecule's loss can relieve that, so a fast loss may only thin the layer.", "r²SCAN+rVV10": 2.39, "rev-vdW-DF2": 2.44, "optB88-vdW": 2.52, "HSE06-D3(BJ)": 2.47, "ωB97M-V": 2.55}, {"member": "amorphous Si₃N₄ with 4.3 NH₂ and 4.3 NH per nm²", "note": "C₆H₅S* + H₂ → PhSH + H*. In r²SCAN+rVV10 that rate is 10^-18.0 s⁻¹. The layer is crowded, in that its weakest molecule gains 0.4 eV less than a lone one in r²SCAN+rVV10. Any one molecule's loss can relieve that, so a fast loss may only thin the layer.", "r²SCAN+rVV10": 3.22, "rev-vdW-DF2": 3.14, "optB88-vdW": 3.19, "HSE06-D3(BJ)": 3.28, "ωB97M-V": 3.49}, {"member": "bare Cu(111)", "note": "C₆H₅S* + H₂ → PhSH + H*. In r²SCAN+rVV10 its products lie 0.35 eV above that top, which can matter more to its rate. In r²SCAN+rVV10 that rate is 10^-5.6 s⁻¹. Its cell is the wider one. The layer is crowded, in that its weakest molecule gains 0.5 eV less than a lone one in r²SCAN+rVV10. Any one molecule's loss can relieve that, so a fast loss may only thin the layer.", "r²SCAN+rVV10": 1.93, "rev-vdW-DF2": 1.97, "optB88-vdW": 2.03}, {"member": "bare Ru(0001)", "note": "C₆H₅S* + H₂ → PhSH + H*. In r²SCAN+rVV10 its products lie 2.98 eV above that top, which can matter more to its rate. In r²SCAN+rVV10 that rate is 10^-25.8 s⁻¹. Its cell is the wider one. The layer is crowded, in that its weakest molecule gains 0.4 eV less than a lone one in r²SCAN+rVV10. Any one molecule's loss can relieve that, so a fast loss may only thin the layer.", "r²SCAN+rVV10": 4.04, "rev-vdW-DF2": 3.74, "optB88-vdW": 3.5}, {"member": "bare TiN(100)", "note": "C₆H₅S* + H₂ → PhSH + H*. In r²SCAN+rVV10 its products lie 1.45 eV above that top, which can matter more to its rate. In r²SCAN+rVV10 that rate is 10^-13.4 s⁻¹. Its cell is the wider one. The layer is crowded, in that its weakest molecule gains 0.7 eV less than a lone one in r²SCAN+rVV10. Any one molecule's loss can relieve that, so a fast loss may only thin the layer.", "r²SCAN+rVV10": 2.75, "rev-vdW-DF2": 2.56, "optB88-vdW": 2.82}, {"member": "bare W(110)", "note": "C₆H₅S* + H₂ → PhSH + H*. In r²SCAN+rVV10 its products lie 3.00 eV above that top, which can matter more to its rate. In r²SCAN+rVV10 that rate is 10^-30.8 s⁻¹. Its cell is the wider one. The layer is crowded, in that its weakest molecule gains 0.3 eV less than a lone one in r²SCAN+rVV10. Any one molecule's loss can relieve that, so a fast loss may only thin the layer.", "r²SCAN+rVV10": 4.55, "rev-vdW-DF2": 4.09, "optB88-vdW": 3.8}], "agreement": {"margin": 0.05, "all methods": {"on_each_member's_sign": {"agree": 6, "disagree": 0}, "on_each_pair's_order": {"agree": 15, "disagree": 0}}, "rev-vdW-DF2 against r²SCAN+rVV10": {"on_each_member's_sign": {"agree": 6, "disagree": 0}, "on_each_pair's_order": {"agree": 15, "disagree": 0}, "mean_difference": -0.157, "mean_absolute_difference_as_percent_of_the_mean_size": 5.9, "mean_absolute_difference_in_changes_between_members_as_percent_of_their_mean_size": 19.9}, "optB88-vdW against r²SCAN+rVV10": {"on_each_member's_sign": {"agree": 6, "disagree": 0}, "on_each_pair's_order": {"agree": 15, "disagree": 0}, "mean_difference": -0.17, "mean_absolute_difference_as_percent_of_the_mean_size": 8.6, "mean_absolute_difference_in_changes_between_members_as_percent_of_their_mean_size": 34.7}, "HSE06-D3(BJ) against r²SCAN+rVV10": {"on_each_member's_sign": {"agree": 2, "disagree": 0}, "on_each_pair's_order": {"agree": 1, "disagree": 0}, "mean_difference": 0.07, "mean_absolute_difference_as_percent_of_the_mean_size": 2.5, "mean_absolute_difference_in_changes_between_members_as_percent_of_their_mean_size": 2.4}, "ωB97M-V against r²SCAN+rVV10": {"on_each_member's_sign": {"agree": 2, "disagree": 0}, "on_each_pair's_order": {"agree": 1, "disagree": 0}, "mean_difference": 0.215, "mean_absolute_difference_as_percent_of_the_mean_size": 7.7, "mean_absolute_difference_in_changes_between_members_as_percent_of_their_mean_size": 13.3}}}]}